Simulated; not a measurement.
{"formula": "Sr3Pd2Ag", "space_group": "Pnma", "property": "Bader charges", "method": {"name": "r²SCAN, with Bader's analysis of the density", "program": "our DFT code", "known_error": "In our tests on over 100 crystals, our DFT code's and VASP's mean charges of an element differed by 0.01 e in the median, and by about 0.3 e at most, in perchlorates, where our DFT code's match a calculation with all the electrons."}, "notes": ["Sites are numbered by element in the order of the structure's list, and are given only where an element's atoms differ by 0.05 e or more.", "A Bader charge is not an oxidation state: in a salt it's usually smaller, and in an alloy it also counts how the atoms share the space.", "Our own script averages the atoms' charges, and gives any maximum of the density on a bond between two like atoms of a non-metal or metalloid to those atoms.", "Electrons between the atoms, as in an electride, count as an atom's unless the density has a maximum there."], "values": {"mean_charges_e": {"Sr": 1.28, "Pd": -1.53, "Ag": -0.78}, "charges_of_unlike_sites_e": {"Pd1": -1.68, "Pd2": -1.38}, "mean_basin_volumes_Å3": {"Sr": 22.4, "Pd": 39.3, "Ag": 28.5}}, "structure": {"cell": {"a": 12.496, "b": 4.498, "c": 12.413}, "sites": [["Sr", "4c", 0.0547, 0.25, 0.1237], ["Sr", "4c", 0.2044, 0.25, 0.8099], ["Sr", "4c", 0.3794, 0.25, 0.0602], ["Pd", "4c", 0.3116, 0.25, 0.4946], ["Pd", "4c", 0.4822, 0.25, 0.8122], ["Ag", "4c", 0.1275, 0.25, 0.3722]], "relaxed_in": "r²SCAN", "starting_structure": "a calculated one from the Alexandria database"}, "ground_state": {"method": "r²SCAN", "program": "our DFT code", "energy_above_hull_meV_per_atom": 49, "magnetic_order": "none"}, "run_times": {"this_property": ["Our DFT code, r²SCAN single point with Bader charges (24 atoms, 126 k-points): 24 s on 16 vCPUs (AMD EPYC)."]}}